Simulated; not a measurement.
{"formula": "Y2PdGa", "space_group": "Amm2", "property": "Bader charges", "method": {"name": "r²SCAN, with Bader's analysis of the density", "program": "our DFT code", "known_error": "In our tests on over 100 crystals, our DFT code's and VASP's mean charges of an element differed by 0.01 e in the median, and by about 0.3 e at most, in perchlorates, where our DFT code's match a calculation with all the electrons."}, "notes": ["A Bader charge is not an oxidation state: in a salt it's usually smaller, and in an alloy it also counts how the atoms share the space.", "Our own script averages the atoms' charges, and gives any maximum of the density on a bond between two like atoms of a non-metal or metalloid to those atoms.", "Electrons between the atoms, as in an electride, count as an atom's unless the density has a maximum there."], "values": {"mean_charges_e": {"Y": 1.6, "Pd": -1.77, "Ga": -1.43}, "mean_basin_volumes_Å3": {"Y": 17.1, "Pd": 30.0, "Ga": 28.0}}, "structure": {"cell": {"a": 4.469, "b": 3.745, "c": 11.031}, "sites": [["Y", "2a", 0, 0, 0], ["Y", "2b", 0.5, 0, 0.2809], ["Pd", "2a", 0, 0, 0.7136], ["Ga", "2b", 0.5, 0, 0.5618]], "relaxed_in": "r²SCAN", "starting_structure": "a calculated one from the Open Quantum Materials Database"}, "ground_state": {"method": "r²SCAN", "program": "our DFT code", "energy_above_hull_meV_per_atom": 46, "magnetic_order": "none"}, "run_times": {"this_property": ["Our DFT code, r²SCAN single point with Bader charges (4 atoms, 2,160 k-points): 51 s on 4 vCPUs (AMD EPYC)."]}}